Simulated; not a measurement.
{"formula": "NaBaPuCl6", "space_group": "P-31c", "property": "effective masses", "method": {"name": "r²SCAN+rVV10 without spin–orbit coupling or phonons, as the bare bands' conductivity masses, averaged over each edge's carriers at 300 K", "program": "The DFT code and BoltzTraP2 26.3.1"}, "notes": ["A carrier's mass is the harmonic mean over directions.", "The distance to the next band is the least at one k-point, among the states within 0.1 eV of the edge.", "The masses are averaged over magnetic domains.", "A density-of-states mass is that of one band with both spins which would hold as many carriers.", "The moments are held in their order, which a real crystal may have lost at 300 K. Another order, even of nearly the same energy, can halve or double a heavy mass.", "Values are capped at 50 mₑ. A heavier mass is only rough, and the interpolation's noise can make it far too light.", "In reality an actinide's 5f bands are much changed by spin–orbit coupling and by correlation, which are left out, so the figures for any edge that is made of them are only a rough guide.", "The remaining notes are on the crystal's structure and ground state.", "A partly filled 5f shell has several states in r²SCAN, and a calculation can end in one that is up to 0.1 eV per atom above the lowest, with another gap and another ranking of the magnetic orders.", "r²SCAN puts the filled 5f levels of plutonium too high and the empty ones too low, so the real gap may be much wider than r²SCAN's, as it was by 1.5 to 2 eV in our tests of three dioxides.", "With spin–orbit coupling a gap in r²SCAN+rVV10 is usually too narrow, so it needn't be nearer the real one than the gap without.", "r²SCAN+rVV10 can choose the wrong magnetic order, or give one to a crystal that really has none."], "caution": "Some of these results are doubtful; see the notes after them.", "values": {"electron_mass_mₑ": "over 50", "electron_masses_by_direction_mₑ": {"in the ab plane": "over 50", "along c": "over 50"}, "electron_density_of_states_mass_mₑ": 23, "effective_density_of_conduction_states_at_300_K_per_cm3": 2.8e+21, "conduction_bottom_at": "M", "distance_to_the_next_conduction_band_of_its_spin_eV": 0.0, "distance_to_the_conduction_bottom_of_the_other_spin_eV": 1.62, "hole_mass_mₑ": "over 50", "hole_masses_by_direction_mₑ": {"in the ab plane": "over 50", "along c": "over 50"}, "hole_density_of_states_mass_mₑ": 26, "effective_density_of_valence_states_at_300_K_per_cm3": 3.3e+21, "valence_top_at": "L", "distance_to_the_next_valence_band_of_its_spin_eV": 0.0, "distance_to_the_valence_top_of_the_other_spin_eV": 2.58}, "structure": {"cell": {"a": 7.075, "c": 13.006}, "sites": [["Na", "2c", "1/3", "2/3", 0.25], ["Ba", "2b", 0, 0, 0], ["Pu", "2d", "2/3", "1/3", 0.25], ["Cl", "12i", 0.0039, 0.3609, 0.6321]], "relaxed_in": "r²SCAN+rVV10", "starting_structure": "a calculated one from the Alexandria database"}, "ground_state": {"method": "r²SCAN+rVV10", "program": "dft", "energy_above_hull_meV_per_atom": 73, "magnetic_order": "ferromagnetic", "kind_of_order_is_decided_in_this_method": false}, "notes_on_the_results": {"notes": ["Electrons, whose edge lies at M: 200 mₑ in the ab plane and 160 along c, with a harmonic mean of 180. Their density-of-states mass, that of one band with both spins which would hold as many carriers as all their valleys do, is 23.1 mₑ. At the edge's own wavevector, the next band of its spin lies 0.03 eV higher. Among the states within 0.1 eV of the edge, that vertical distance falls to zero. The other spin's edge lies about 1.62 eV higher.", "The valence band comes within 0.02 eV of its top at M too.", "Holes, whose edge lies at L: 6700 mₑ in the ab plane and 16000 along c, with a harmonic mean of 8300. Their band comes within 0.02 eV of that edge at M, where the gap counts as direct. Their density-of-states mass, that of one band with both spins which would hold as many carriers as all their valleys do, is 25.7 mₑ. Two bands of one spin meet at the edge, to within 5 meV. The other spin's edge lies about 2.58 eV lower.", "HSE06 puts the conduction bottom at Γ, so the electrons' masses may differ from these.", "HSE06 puts the valence top at Γ, so the holes' masses may differ from these.", "The gap of these bands, 1.15 eV, is well under HSE06's, 3.72, so their edges may be other states than the real ones, or have other shapes.", "The interpolation failed our checks on a uniform k-mesh of 108 points, so these masses are from one of 800, with any finer points near the band edges.", "The remaining notes are on the crystal's structure and ground state.", "The ground state's moments on plutonium are the spins alone, without the orbital moments that spin–orbit coupling brings. The real moments on plutonium, and their order, may be quite different, or they may vanish.", "The magnetic order is undecided, since the lowest states are too close to rank with confidence. The spins lie 7.1 Å or more apart and hardly couple, so they would be paramagnetic at all but the lowest temperatures.", "A distortion to a lower symmetry strains the crystal by up to 0.6% and shifts atoms by up to 0.02 Å, which is averaged out in the structure that is given."], "on_the_method": {"known_error": "We have no test on magnets or on bands as narrow as its electrons' and holes', whose masses depend strongly on the functional, and whose real carriers often hop as small polarons."}}, "run_times": {"this_property": ["r²SCAN+rVV10 single point with band energies, 14 runs (18 atoms, 75 k-points, spin-polarised): from 1.8 min (bands at 34 k-points) to 6.4 min (bands at 265 k-points) on 16 vCPUs (Intel Xeon), summing to 55 min.", "BoltzTraP2, band interpolation and Boltzmann transport, 3 runs (18 atoms, 10 bands): from 4 s (34 irreducible k-points) to 11 s (456 irreducible k-points) on 4 vCPUs (AMD EPYC), summing to 19 s.", "Together these used 15 vCPU-hours."]}}